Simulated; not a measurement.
{"formula": "Ca2TiReO6", "space_group": "P2_1/m", "property": "magnetic ground state among collinear orders", "method": {"name": "r²SCAN+U (U = 1.4 eV on Ti)", "program": "dft", "known_error": "On oxides and halides with a U in our tests, it told rightly whether a magnet has a net moment or is an antiferromagnet in 158 of 184, missed measured ordered moments by 0.3 μB on average, and gave an order to 10 of 11 that really have none. Its competing phases and elements may have used any of our builds. Put on one zero, their energies agreed within 0.13 meV per atom in nine of ten, but about one magnetic run in fifty ended in another state."}, "notes": ["The moments are spins alone, and a site's is that within a sphere whose radius is about 0.4 of its atom's shortest bond. That holds only a third to three quarters of a 4d or 5d ion's spin.", "A label such as O3 counts that element's sites, in the structure's order.", "The values with spin–orbit coupling rest on a further run, with no atom moved and the spins started along c. All the others leave it out.", "With spin–orbit coupling a gap in r²SCAN+U is usually too narrow, so it needn't be nearer the real one than the gap without.", "The magnetic orders were compared without spin–orbit coupling, which is strong on Re, and can change which is lowest."], "caution": "Some of these results are doubtful; see the notes after them.", "structure": {"cell": {"a": 5.397, "b": 7.688, "c": 5.521, "beta": 89.99}, "sites": [["Ca", "2e", 0.0119, 0.25, 0.5499], ["Ca", "2e", 0.4916, 0.25, 0.0454], ["Ti", "2a", 0, 0, 0], ["Re", "2d", 0.5, 0, 0.5], ["O", "2e", 0.5814, 0.25, 0.4796], ["O", "2e", 0.9192, 0.25, 0.9769], ["O", "4f", 0.2011, 0.0429, 0.291], ["O", "4f", 0.2929, 0.0422, 0.7966]], "relaxed_in": "r²SCAN+U (U = 1.4 eV on Ti)", "starting_structure": "a calculated one from the Open Quantum Materials Database"}, "values": {"magnetic_order": "antiferromagnetic", "kind_of_order_is_decided_in_this_method": true, "net_moment_μB_per_formula_unit": 0.0, "site_moments_μB": {"Re": [1.18, -1.18], "O3": [0.05, -0.05], "O4": [0.05, -0.05]}, "with_spin_orbit": {"sizes_of_spin_moments_μB": {"Re": 1.15}}, "without_it_on_the_same_k_points": {"sizes_of_spin_moments_μB": {"Re": 1.18}}, "list_of_orders": [{"order": "the ground state's order (spins opposed in all of the Re–Re pairs at 3.85 Å, all at 5.40 Å and all at 5.53 Å)", "energy_meV_per_magnetic_atom": -195}, {"order": "spins opposed in all of the Re–Re pairs at 3.85 Å, none at 5.40 Å and all at 5.53 Å", "energy_meV_per_magnetic_atom": -182}, {"order": "spins opposed in all of the Re–Re pairs at 3.85 Å, all at 5.40 Å and none at 5.53 Å", "energy_meV_per_magnetic_atom": -173}, {"order": "spins opposed in all of the Re–Re pairs at 3.85 Å, none at 5.40 Å and none at 5.53 Å", "energy_meV_per_magnetic_atom": -158}, {"order": "parallel spins", "energy_meV_per_magnetic_atom": 0}]}, "ground_state": {"method": "r²SCAN+U", "program": "dft", "energy_above_hull_meV_per_atom": 17}, "notes_on_the_results": {"notes": ["By their coarse meshes of k-points, the list's energies can be several meV off.", "Spins are opposed in all of the Re–Re pairs at 3.84 Å and in all at 5.40 Å. The pairs that O bridges at over 140° are Re–O–Re at 3.84 Å (153°), all opposed.", "This is the lowest state found from 13 collinear starts. The list's distances and energies, per Re, are from rougher runs with fewer k-points, on the structure relaxed from parallel spins. With the two compared states relaxed and with the full k-points, this state lies 237 meV per Re below parallel spins. The list leaves out further states, from −125 up. In the list, the state at 0 is a metal.", "The ground state's band edges weren't searched for again with spin–orbit coupling, so its gap with that may be too wide.", "The crystal has moments on Re, which has no U, and in our tests on such compounds the gap in r²SCAN+U was typically a third of HSE06's."]}}